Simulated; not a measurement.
{"material": "amorphous Sc₀.₈Zr₀.₂O₁.₆ on 4H-SiC", "family": "amorphous insulators on GaN and silicon carbide", "design": {"channel": "4H-SiC", "host": "Sc", "guest": "Zr", "share": 0.2, "nitrogen": 0}, "what": "one periodic stack of amorphous Sc₀.₈Zr₀.₂O₁.₆ and 4H-SiC(0001), with two interfaces", "formula": "Sc32Zr8C120H24O76Si120", "method": "Quenched from the melt with the learned potential PET-MAD, and partly relaxed in r²SCAN with the channel's inner planes held. The barriers use this stack's line-up, HSE06 edges for the channel, and dielectric-dependent PBE0 edges for the vibrating glass. The channel is two mirrored halves, whose backs are capped with hydrogen and face each other across a gap.", "check_against_measurements": {"summary": "Barriers for holes were compared with 18 photoemission values from three groups, mostly of simple oxides on GaN. A change of insulator within one group's values was 0.63 eV off, against 1.03 eV for predicting no change, but among the metal oxides alone it was hardly better than predicting no change. Barriers for electrons failed the same check (1.6 eV off, no better than no change), and oxynitrides, the interface's own dipole and the other properties are unchecked.", "properties": {"barrier for holes": {"bar": "missed, with an error in a change of 0.63 eV, where 0.5 was allowed and predicting no change gives 1.03", "least_change_taken_as_resolved": "0.65 eV"}}, "failed": {"barrier for electrons": "an error in a change of 1.63 eV, against a bar of 0.50 and 1.60 for predicting no change"}}, "known_limit": "Against 12 measured cases on GaN and SiC, ten of this method's conduction edges were within about 0.8 eV, as often high as low. MgO's was about 3 eV too low, and that of an oxide of Al and Ti 1.5 eV too high. So a change in the barrier for electrons between insulators was no better than predicting none.", "caveats": ["By our own rule, a cell is partly crystallised if its cations' strongest Bragg peak is over half a perfect crystal's. Glassy ones have 0.15 to 0.4 of it, and some lie between.", "The hybrid's gaps of these glasses can miss those of real films by about 2 eV either way. Silica's is 9.9 eV against a measured 8.9 (Afanas'ev and Stesmans, 2000), and MgO's barriers on GaN are 2.3 eV for holes and 0.1 for electrons, against a measured 1.2 and 2.8 (Supardan and colleagues, 2019)."], "quench_ps": 13.8, "partly_crystallised": false, "strongest_bragg_peak_of_the_cations": 0.239, "barriers_ev": {"electrons": 0.281, "holes": 2.33}, "r2scan_gap_at_one_k_point_ev": 1.816, "largest_force_left_ev_angstrom": 0.131, "structure_from_learned_potential": {"lattice_angstrom": [[9.228, 5.328, 0.0], [-9.228, 5.328, 0.0], [0.0, 0.0, 46.47]], "sites_fractional": [["Si", 0.999, 0.5061, 0.589], ["Si", 0.1663, 0.8374, 0.5897], ["Si", 0.9987, 0.0061, 0.5897], ["Si", 0.1663, 0.3386, 0.5889], ["Si", 0.3353, 0.6741, 0.5898], ["Si", 0.3336, 0.1704, 0.5887], ["Si", 0.4998, 0.503, 0.59], ["Si", 0.6672, 0.8379, 0.5899], ["Si", 0.5005, 0.0036, 0.5895], ["Si", 0.6661, 0.3331, 0.5903], ["Si", 0.8302, 0.6722, 0.591], ["Si", 0.8354, 0.1726, 0.5892], ["C", 0.1673, 0.6716, 0.576], ["C", 0.3333, 0.0025, 0.5762], ["C", 0.1664, 0.1708, 0.576], ["C", 0.3338, 0.5053, 0.5766], ["C", 0.5011, 0.8377, 0.5762], ["C", 0.5009, 0.336, 0.576], ["C", 0.6656, 0.6703, 0.5764], ["C", 0.8334, 0.0044, 0.576], ["C", 0.6671, 0.1686, 0.576], ["C", 0.831, 0.5041, 0.5771], ["C", 0.9991, 0.8375, 0.5769], ["C", 0.0, 0.339, 0.5757], ["Si", 0.1668, 0.6676, 0.5355], ["Si", 0.3333, 0.0002, 0.5355], ["Si", 0.1665, 0.1673, 0.5354], ["Si", 0.3335, 0.5011, 0.5357], ["Si", 0.5002, 0.8339, 0.5356], ["Si", 0.5004, 0.3339, 0.5356], ["Si", 0.6666, 0.6672, 0.5358], ["Si", 0.8333, 0.0005, 0.5355], ["Si", 0.6666, 0.1669, 0.5355], ["Si", 0.8325, 0.5008, 0.536], ["Si", 0.9996, 0.8338, 0.5359], ["Si", 0.9999, 0.3343, 0.5353], ["C", 0.1667, 0.5, 0.5221], ["C", 0.3333, 0.8333, 0.5221], ["C", 0.1667, 1.0, 0.5221], ["C", 0.3333, 0.3333, 0.5221], ["C", 0.5, 0.6667, 0.5221], ["C", 0.5, 0.1667, 0.5221], ["C", 0.6667, 0.5, 0.5221], ["C", 0.8333, 0.8333, 0.5221], ["C", 0.6667, 1.0, 0.5221], ["C", 0.8333, 0.3333, 0.5221], ["C", 0.0, 0.6667, 0.5221], ["C", 0.0, 0.1667, 0.5221], ["Si", 0.1667, 0.5, 0.4814], ["Si", 0.3333, 0.8333, 0.4814], ["Si", 0.1667, 1.0, 0.4814], ["Si", 0.3333, 0.3333, 0.4814], ["Si", 0.5, 0.6667, 0.4814], ["Si", 0.5, 0.1667, 0.4814], ["Si", 0.6667, 0.5, 0.4814], ["Si", 0.8333, 0.8333, 0.4814], ["Si", 0.6667, 1.0, 0.4814], ["Si", 0.8333, 0.3333, 0.4814], ["Si", 0.0, 0.6667, 0.4814], ["Si", 0.0, 0.1667, 0.4814], ["C", 0.1667, 0.6667, 0.4678], ["C", 0.3333, 0.0, 0.4678], ["C", 0.1667, 0.1667, 0.4678], ["C", 0.3333, 0.5, 0.4678], ["C", 0.5, 0.8333, 0.4678], ["C", 0.5, 0.3333, 0.4678], ["C", 0.6667, 0.6667, 0.4678], ["C", 0.8333, 0.0, 0.4678], ["C", 0.6667, 0.1667, 0.4678], ["C", 0.8333, 0.5, 0.4678], ["C", 0.0, 0.8333, 0.4678], ["C", 0.0, 0.3333, 0.4678], ["Si", 0.1667, 0.6667, 0.4272], ["Si", 0.3333, 0.0, 0.4272], ["Si", 0.1667, 0.1667, 0.4272], ["Si", 0.3333, 0.5, 0.4272], ["Si", 0.5, 0.8333, 0.4272], ["Si", 0.5, 0.3333, 0.4272], ["Si", 0.6667, 0.6667, 0.4272], ["Si", 0.8333, 0.0, 0.4272], ["Si", 0.6667, 0.1667, 0.4272], ["Si", 0.8333, 0.5, 0.4272], ["Si", 0.0, 0.8333, 0.4272], ["Si", 0.0, 0.3333, 0.4272], ["C", 1.0, 0.5, 0.4137], ["C", 0.1667, 0.8333, 0.4137], ["C", 0.0, 0.0, 0.4137], ["C", 0.1667, 0.3333, 0.4137], ["C", 0.3333, 0.6667, 0.4137], ["C", 0.3333, 0.1667, 0.4137], ["C", 0.5, 0.5, 0.4137], ["C", 0.6667, 0.8333, 0.4137], ["C", 0.5, 1.0, 0.4137], ["C", 0.6667, 0.3333, 0.4137], ["C", 0.8333, 0.6667, 0.4137], ["C", 0.8333, 0.1667, 0.4137], ["Si", 1.0, 0.5, 0.373], ["Si", 0.1667, 0.8333, 0.373], ["Si", 0.0, 0.0, 0.373], ["Si", 0.1667, 0.3333, 0.373], ["Si", 0.3333, 0.6667, 0.373], ["Si", 0.3333, 0.1667, 0.373], ["Si", 0.5, 0.5, 0.373], ["Si", 0.6667, 0.8333, 0.373], ["Si", 0.5, 1.0, 0.373], ["Si", 0.6667, 0.3333, 0.373], ["Si", 0.8333, 0.6667, 0.373], ["Si", 0.8333, 0.1667, 0.373], ["C", 0.1667, 0.6667, 0.3594], ["C", 0.3333, 0.0, 0.3594], ["C", 0.1667, 0.1667, 0.3594], ["C", 0.3333, 0.5, 0.3594], ["C", 0.5, 0.8333, 0.3594], ["C", 0.5, 0.3333, 0.3594], ["C", 0.6667, 0.6667, 0.3594], ["C", 0.8333, 0.0, 0.3594], ["C", 0.6667, 0.1667, 0.3594], ["C", 0.8333, 0.5, 0.3594], ["C", 0.0, 0.8333, 0.3594], ["C", 0.0, 0.3333, 0.3594], ["H", 0.1667, 0.6667, 0.3364], ["H", 0.3333, 0.0, 0.3364], ["H", 0.1667, 0.1667, 0.3364], ["H", 0.3333, 0.5, 0.3364], ["H", 0.5, 0.8333, 0.3364], ["H", 0.5, 0.3333, 0.3364], ["H", 0.6667, 0.6667, 0.3364], ["H", 0.8333, 0.0, 0.3364], ["H", 0.6667, 0.1667, 0.3364], ["H", 0.8333, 0.5, 0.3364], ["H", 0.0, 0.8333, 0.3364], ["H", 0.0, 0.3333, 0.3364], ["Si", 0.0033, 0.5067, 0.9999], ["Si", 0.165, 0.8336, 0.0005], ["Si", 0.9963, 0.9972, 0.0002], ["Si", 0.1642, 0.3328, 0.9991], ["Si", 0.3335, 0.6697, 0.9987], ["Si", 0.3302, 0.1659, 0.0001], ["Si", 0.4998, 0.4984, 0.9976], ["Si", 0.6674, 0.8321, 0.0001], ["Si", 0.4967, 0.9993, 0.0007], ["Si", 0.6611, 0.3286, 0.9986], ["Si", 0.8304, 0.6652, 0.9994], ["Si", 0.8339, 0.1694, 0.9997], ["C", 0.1681, 0.669, 0.0141], ["C", 0.3316, 0.0006, 0.0139], ["C", 0.1635, 0.166, 0.0131], ["C", 0.3329, 0.5002, 0.0115], ["C", 0.5007, 0.8338, 0.0132], ["C", 0.4977, 0.3324, 0.013], ["C", 0.6645, 0.6649, 0.0132], ["C", 0.8325, 0.0016, 0.0134], ["C", 0.6659, 0.1662, 0.0132], ["C", 0.8306, 0.4979, 0.0122], ["C", 0.9968, 0.8317, 0.0135], ["C", 0.9996, 0.336, 0.0129], ["Si", 0.167, 0.667, 0.0542], ["Si", 0.3331, 0.0002, 0.0543], ["Si", 0.1662, 0.1667, 0.054], ["Si", 0.3335, 0.5001, 0.0532], ["Si", 0.4999, 0.8331, 0.0539], ["Si", 0.4998, 0.3335, 0.0537], ["Si", 0.666, 0.666, 0.0538], ["Si", 0.8332, 0.0004, 0.0541], ["Si", 0.6667, 0.1669, 0.054], ["Si", 0.8326, 0.4995, 0.0536], ["Si", 0.9992, 0.8328, 0.0541], ["Si", 0.0, 0.3339, 0.0539], ["C", 0.1667, 0.5, 0.0676], ["C", 0.3333, 0.8333, 0.0676], ["C", 0.1667, 1.0, 0.0676], ["C", 0.3333, 0.3333, 0.0676], ["C", 0.5, 0.6667, 0.0676], ["C", 0.5, 0.1667, 0.0676], ["C", 0.6667, 0.5, 0.0676], ["C", 0.8333, 0.8333, 0.0676], ["C", 0.6667, 1.0, 0.0676], ["C", 0.8333, 0.3333, 0.0676], ["C", 0.0, 0.6667, 0.0676], ["C", 0.0, 0.1667, 0.0676], ["Si", 0.1667, 0.5, 0.1084], ["Si", 0.3333, 0.8333, 0.1084], ["Si", 0.1667, 1.0, 0.1084], ["Si", 0.3333, 0.3333, 0.1084], ["Si", 0.5, 0.6667, 0.1084], ["Si", 0.5, 0.1667, 0.1084], ["Si", 0.6667, 0.5, 0.1084], ["Si", 0.8333, 0.8333, 0.1084], ["Si", 0.6667, 1.0, 0.1084], ["Si", 0.8333, 0.3333, 0.1084], ["Si", 0.0, 0.6667, 0.1084], ["Si", 0.0, 0.1667, 0.1084], ["C", 0.1667, 0.6667, 0.1219], ["C", 0.3333, 0.0, 0.1219], ["C", 0.1667, 0.1667, 0.1219], ["C", 0.3333, 0.5, 0.1219], ["C", 0.5, 0.8333, 0.1219], ["C", 0.5, 0.3333, 0.1219], ["C", 0.6667, 0.6667, 0.1219], ["C", 0.8333, 0.0, 0.1219], ["C", 0.6667, 0.1667, 0.1219], ["C", 0.8333, 0.5, 0.1219], ["C", 0.0, 0.8333, 0.1219], ["C", 0.0, 0.3333, 0.1219], ["Si", 0.1667, 0.6667, 0.1626], ["Si", 0.3333, 0.0, 0.1626], ["Si", 0.1667, 0.1667, 0.1626], ["Si", 0.3333, 0.5, 0.1626], ["Si", 0.5, 0.8333, 0.1626], ["Si", 0.5, 0.3333, 0.1626], ["Si", 0.6667, 0.6667, 0.1626], ["Si", 0.8333, 0.0, 0.1626], ["Si", 0.6667, 0.1667, 0.1626], ["Si", 0.8333, 0.5, 0.1626], ["Si", 0.0, 0.8333, 0.1626], ["Si", 0.0, 0.3333, 0.1626], ["C", 1.0, 0.5, 0.176], ["C", 0.1667, 0.8333, 0.176], ["C", 0.0, 0.0, 0.176], ["C", 0.1667, 0.3333, 0.176], ["C", 0.3333, 0.6667, 0.176], ["C", 0.3333, 0.1667, 0.176], ["C", 0.5, 0.5, 0.176], ["C", 0.6667, 0.8333, 0.176], ["C", 0.5, 1.0, 0.176], ["C", 0.6667, 0.3333, 0.176], ["C", 0.8333, 0.6667, 0.176], ["C", 0.8333, 0.1667, 0.176], ["Si", 1.0, 0.5, 0.2167], ["Si", 0.1667, 0.8333, 0.2167], ["Si", 0.0, 0.0, 0.2167], ["Si", 0.1667, 0.3333, 0.2167], ["Si", 0.3333, 0.6667, 0.2167], ["Si", 0.3333, 0.1667, 0.2167], ["Si", 0.5, 0.5, 0.2167], ["Si", 0.6667, 0.8333, 0.2167], ["Si", 0.5, 1.0, 0.2167], ["Si", 0.6667, 0.3333, 0.2167], ["Si", 0.8333, 0.6667, 0.2167], ["Si", 0.8333, 0.1667, 0.2167], ["C", 0.1667, 0.6667, 0.2303], ["C", 0.3333, 0.0, 0.2303], ["C", 0.1667, 0.1667, 0.2303], ["C", 0.3333, 0.5, 0.2303], ["C", 0.5, 0.8333, 0.2303], ["C", 0.5, 0.3333, 0.2303], ["C", 0.6667, 0.6667, 0.2303], ["C", 0.8333, 0.0, 0.2303], ["C", 0.6667, 0.1667, 0.2303], ["C", 0.8333, 0.5, 0.2303], ["C", 0.0, 0.8333, 0.2303], ["C", 0.0, 0.3333, 0.2303], ["H", 0.1667, 0.6667, 0.2533], ["H", 0.3333, 0.0, 0.2533], ["H", 0.1667, 0.1667, 0.2533], ["H", 0.3333, 0.5, 0.2533], ["H", 0.5, 0.8333, 0.2533], ["H", 0.5, 0.3333, 0.2533], ["H", 0.6667, 0.6667, 0.2533], ["H", 0.8333, 0.0, 0.2533], ["H", 0.6667, 0.1667, 0.2533], ["H", 0.8333, 0.5, 0.2533], ["H", 0.0, 0.8333, 0.2533], ["H", 0.0, 0.3333, 0.2533], ["O", 0.0506, 0.2344, 0.9094], ["Sc", 0.373, 0.2871, 0.8805], ["Zr", 0.7003, 0.269, 0.8875], ["O", 0.5002, 0.0016, 0.6252], ["Sc", 0.1422, 0.1455, 0.9398], ["O", 0.644, 0.3157, 0.9632], ["O", 0.3188, 0.1587, 0.9647], ["Sc", 0.1094, 0.4059, 0.878], ["O", 0.6736, 0.8437, 0.6248], ["O", 0.0003, 0.2237, 0.7544], ["O", 0.2985, 0.0982, 0.8543], ["O", 0.2896, 0.9837, 0.6781], ["Sc", 0.8741, 0.7375, 0.7594], ["O", 0.0217, 0.522, 0.9645], ["Sc", 0.1764, 0.9327, 0.89], ["O", 0.1847, 0.6675, 0.79], ["O", 0.6934, 0.5618, 0.742], ["Sc", 0.6962, 0.5174, 0.8189], ["O", 0.8751, 0.2294, 0.8696], ["O", 0.0053, 0.5217, 0.6243], ["O", 0.5402, 0.5392, 0.7972], ["O", 0.6818, 0.8405, 0.9646], ["Sc", 0.356, 0.4239, 0.8196], ["Sc", 0.664, 0.0003, 0.944], ["O", 0.4974, 0.0035, 0.9652], ["O", 0.0454, 0.782, 0.7378], ["Zr", 0.6713, 0.0977, 0.6555], ["Sc", 0.0189, 0.5003, 0.7047], ["O", 0.6571, 0.3155, 0.6254], ["O", 0.8556, 0.4312, 0.9092], ["O", 0.0618, 0.4759, 0.8426], ["Sc", 0.0085, 0.366, 0.9399], ["O", 0.3402, 0.9527, 0.7356], ["O", 0.6236, 0.1854, 0.8456], ["O", 0.2763, 0.3885, 0.8618], ["O", 0.9964, 0.9984, 0.786], ["Sc", 0.9784, 0.6704, 0.6537], ["O", 0.2257, 0.1528, 0.7336], ["O", 0.7541, 0.6465, 0.9081], ["O", 0.8192, 0.0334, 0.6707], ["O", 0.8314, 0.6862, 0.6264], ["Sc", 0.6632, 0.4852, 0.9395], ["O", 0.6267, 0.3348, 0.7956], ["O", 0.7647, 0.8419, 0.749], ["O", 0.5664, 0.2583, 0.74], ["O", 0.1532, 0.5288, 0.9126], ["O", 0.8897, 0.9628, 0.8481], ["Sc", 0.5338, 0.0556, 0.7171], ["Sc", 0.0383, 0.6231, 0.8213], ["O", 0.8647, 0.5314, 0.6831], ["Sc", 0.5036, 0.338, 0.6457], ["O", 0.8413, 0.1814, 0.6244], ["Sc", 0.1666, 0.0173, 0.6505], ["Sc", 0.5106, 0.3895, 0.7638], ["O", 0.1558, 0.3436, 0.6241], ["O", 0.1474, 0.3176, 0.9635], ["O", 0.9895, 0.9885, 0.9645], ["Zr", 0.8966, 0.052, 0.8858], ["Sc", 0.3407, 0.8503, 0.6561], ["O", 0.2791, 0.1385, 0.9105], ["Sc", 0.7399, 0.2805, 0.7655], ["Sc", 0.2809, 0.7578, 0.7523], ["O", 0.5208, 0.9333, 0.6797], ["Sc", 0.3046, 0.3128, 0.7052], ["O", 0.9833, 0.8528, 0.6721], ["Sc", 0.1783, 0.9569, 0.7162], ["Sc", 0.4436, 0.119, 0.9353], ["O", 0.0618, 0.7391, 0.909], ["Sc", 0.1581, 0.1895, 0.7717], ["Zr", 0.2092, 0.7243, 0.9359], ["O", 0.8602, 0.4054, 0.7336], ["O", 0.3303, 0.9171, 0.9138], ["Zr", 0.8253, 0.0456, 0.767], ["O", 0.1679, 0.8437, 0.6255], ["O", 0.3323, 0.6848, 0.6252], ["O", 0.8815, 0.6979, 0.803], ["O", 0.0634, 0.373, 0.6783], ["O", 0.0, 0.0191, 0.6252], ["O", 0.1648, 0.8322, 0.9657], ["Sc", 0.895, 0.6136, 0.8867], ["O", 0.8147, 0.4819, 0.8491], ["O", 0.1707, 0.1769, 0.6741], ["Zr", 0.5755, 0.6812, 0.7291], ["O", 0.9126, 0.4361, 0.7939], ["O", 0.3335, 0.6853, 0.9639], ["O", 0.621, 0.1112, 0.9141], ["O", 0.4987, 0.4934, 0.6248], ["O", 0.8211, 0.6623, 0.9639], ["O", 0.1665, 0.5614, 0.7354], ["Zr", 0.4599, 0.1884, 0.8256], ["Sc", 0.694, 0.4086, 0.7088], ["O", 0.4098, 0.4662, 0.7359], ["O", 0.7399, 0.928, 0.9115], ["O", 0.0588, 0.7903, 0.8509], ["O", 0.2, 0.3791, 0.7925], ["O", 0.0053, 0.9633, 0.9067], ["O", 0.696, 0.0897, 0.7431], ["O", 0.5065, 0.3744, 0.8437], ["O", 0.654, 0.2186, 0.6851], ["O", 0.6447, 0.7165, 0.6885], ["O", 0.8354, 0.1737, 0.9634], ["Sc", 0.0118, 0.193, 0.6546], ["O", 0.7813, 0.1488, 0.7977], ["Sc", 0.1648, 0.5164, 0.6462], ["Sc", 0.9877, 0.8954, 0.8246], ["Sc", 0.8355, 0.822, 0.9358], ["O", 0.3328, 0.1699, 0.6241], ["O", 0.3446, 0.2386, 0.7949], ["O", 0.4943, 0.3677, 0.6872], ["Zr", 0.7871, 0.8337, 0.659], ["Sc", 0.0833, 0.45, 0.7718], ["O", 0.5526, 0.3241, 0.9045], ["Sc", 0.8457, 0.3016, 0.8298], ["O", 0.5136, 0.4953, 0.9626], ["O", 0.4702, 0.7791, 0.7404], ["O", 0.1614, 0.6679, 0.6728]]}, "structure_after_r2scan": {"lattice_angstrom": [[9.228, 5.328, 0.0], [-9.228, 5.328, 0.0], [0.0, 0.0, 46.47]], "sites_fractional": [["Si", 0.0003, 0.5047, 0.589], ["Si", 0.1671, 0.8361, 0.5897], ["Si", 0.9997, 0.0042, 0.5902], ["Si", 0.1666, 0.337, 0.5892], ["Si", 0.3351, 0.6724, 0.5898], ["Si", 0.3341, 0.1689, 0.5887], ["Si", 0.4998, 0.5037, 0.5901], ["Si", 0.668, 0.8378, 0.5906], ["Si", 0.5012, 0.0027, 0.5897], ["Si", 0.6682, 0.3351, 0.5899], ["Si", 0.8314, 0.671, 0.5906], ["Si", 0.8357, 0.1708, 0.5897], ["C", 0.1678, 0.6707, 0.5761], ["C", 0.334, 0.0016, 0.5763], ["C", 0.1667, 0.1696, 0.5764], ["C", 0.3334, 0.504, 0.5766], ["C", 0.5017, 0.8366, 0.5766], ["C", 0.5009, 0.3361, 0.5761], ["C", 0.6666, 0.6706, 0.5768], ["C", 0.8343, 0.0033, 0.5765], ["C", 0.6679, 0.1685, 0.5765], ["C", 0.8333, 0.5045, 0.5769], ["C", 0.0, 0.8366, 0.5771], ["C", 0.0002, 0.3373, 0.576], ["Si", 0.1669, 0.6674, 0.5355], ["Si", 0.3335, 0.9999, 0.5355], ["Si", 0.1664, 0.167, 0.5356], ["Si", 0.3333, 0.5008, 0.5358], ["Si", 0.5004, 0.8336, 0.5357], ["Si", 0.5002, 0.3338, 0.5356], ["Si", 0.6667, 0.6674, 0.5359], ["Si", 0.8334, 0.0003, 0.5358], ["Si", 0.6668, 0.1667, 0.5357], ["Si", 0.8331, 0.5009, 0.5358], ["Si", 0.9998, 0.8337, 0.5359], ["Si", 0.9998, 0.3339, 0.5355], ["C", 0.1667, 0.5, 0.5221], ["C", 0.3333, 0.8333, 0.5221], ["C", 0.1667, 1.0, 0.5221], ["C", 0.3333, 0.3333, 0.5221], ["C", 0.5, 0.6667, 0.5221], ["C", 0.5, 0.1667, 0.5221], ["C", 0.6667, 0.5, 0.5221], ["C", 0.8333, 0.8333, 0.5221], ["C", 0.6667, 1.0, 0.5221], ["C", 0.8333, 0.3333, 0.5221], ["C", 0.0, 0.6667, 0.5221], ["C", 0.0, 0.1667, 0.5221], ["Si", 0.1667, 0.5, 0.4814], ["Si", 0.3333, 0.8333, 0.4814], ["Si", 0.1667, 1.0, 0.4814], ["Si", 0.3333, 0.3333, 0.4814], ["Si", 0.5, 0.6667, 0.4814], ["Si", 0.5, 0.1667, 0.4814], ["Si", 0.6667, 0.5, 0.4814], ["Si", 0.8333, 0.8333, 0.4814], ["Si", 0.6667, 1.0, 0.4814], ["Si", 0.8333, 0.3333, 0.4814], ["Si", 0.0, 0.6667, 0.4814], ["Si", 0.0, 0.1667, 0.4814], ["C", 0.1667, 0.6667, 0.4678], ["C", 0.3333, 0.0, 0.4678], ["C", 0.1667, 0.1667, 0.4678], ["C", 0.3333, 0.5, 0.4678], ["C", 0.5, 0.8333, 0.4678], ["C", 0.5, 0.3333, 0.4678], ["C", 0.6667, 0.6667, 0.4678], ["C", 0.8333, 0.0, 0.4678], ["C", 0.6667, 0.1667, 0.4678], ["C", 0.8333, 0.5, 0.4678], ["C", 0.0, 0.8333, 0.4678], ["C", 0.0, 0.3333, 0.4678], ["Si", 0.1667, 0.6667, 0.4272], ["Si", 0.3333, 0.0, 0.4272], ["Si", 0.1667, 0.1667, 0.4272], ["Si", 0.3333, 0.5, 0.4272], ["Si", 0.5, 0.8333, 0.4272], ["Si", 0.5, 0.3333, 0.4272], ["Si", 0.6667, 0.6667, 0.4272], ["Si", 0.8333, 0.0, 0.4272], ["Si", 0.6667, 0.1667, 0.4272], ["Si", 0.8333, 0.5, 0.4272], ["Si", 0.0, 0.8333, 0.4272], ["Si", 0.0, 0.3333, 0.4272], ["C", 1.0, 0.5, 0.4137], ["C", 0.1667, 0.8333, 0.4137], ["C", 0.0, 0.0, 0.4137], ["C", 0.1667, 0.3333, 0.4137], ["C", 0.3333, 0.6667, 0.4137], ["C", 0.3333, 0.1667, 0.4137], ["C", 0.5, 0.5, 0.4137], ["C", 0.6667, 0.8333, 0.4137], ["C", 0.5, 1.0, 0.4137], ["C", 0.6667, 0.3333, 0.4137], ["C", 0.8333, 0.6667, 0.4137], ["C", 0.8333, 0.1667, 0.4137], ["Si", 1.0, 0.5, 0.373], ["Si", 0.1667, 0.8333, 0.373], ["Si", 0.0, 0.0, 0.373], ["Si", 0.1667, 0.3333, 0.373], ["Si", 0.3333, 0.6667, 0.373], ["Si", 0.3333, 0.1667, 0.373], ["Si", 0.5, 0.5, 0.373], ["Si", 0.6667, 0.8333, 0.373], ["Si", 0.5, 1.0, 0.373], ["Si", 0.6667, 0.3333, 0.373], ["Si", 0.8333, 0.6667, 0.373], ["Si", 0.8333, 0.1667, 0.373], ["C", 0.1667, 0.6667, 0.3594], ["C", 0.3333, 0.0, 0.3594], ["C", 0.1667, 0.1667, 0.3594], ["C", 0.3333, 0.5, 0.3594], ["C", 0.5, 0.8333, 0.3594], ["C", 0.5, 0.3333, 0.3594], ["C", 0.6667, 0.6667, 0.3594], ["C", 0.8333, 0.0, 0.3594], ["C", 0.6667, 0.1667, 0.3594], ["C", 0.8333, 0.5, 0.3594], ["C", 0.0, 0.8333, 0.3594], ["C", 0.0, 0.3333, 0.3594], ["H", 0.1667, 0.6667, 0.3364], ["H", 0.3333, 0.0, 0.3364], ["H", 0.1667, 0.1667, 0.3364], ["H", 0.3333, 0.5, 0.3364], ["H", 0.5, 0.8333, 0.3364], ["H", 0.5, 0.3333, 0.3364], ["H", 0.6667, 0.6667, 0.3364], ["H", 0.8333, 0.0, 0.3364], ["H", 0.6667, 0.1667, 0.3364], ["H", 0.8333, 0.5, 0.3364], ["H", 0.0, 0.8333, 0.3364], ["H", 0.0, 0.3333, 0.3364], ["Si", 0.0037, 0.5018, 0.9999], ["Si", 0.165, 0.8289, 0.0003], ["Si", 0.9964, 0.9934, 0.0005], ["Si", 0.164, 0.3281, 0.9991], ["Si", 0.3344, 0.6658, 0.9993], ["Si", 0.3312, 0.1623, 0.0002], ["Si", 0.4997, 0.4955, 0.9983], ["Si", 0.6679, 0.8284, 0.0005], ["Si", 0.4981, 0.9961, 0.001], ["Si", 0.6619, 0.3258, 0.9991], ["Si", 0.8301, 0.6608, 1.0], ["Si", 0.8332, 0.165, 0.9998], ["C", 0.168, 0.6651, 0.0141], ["C", 0.3319, 0.9968, 0.0137], ["C", 0.1643, 0.1624, 0.0131], ["C", 0.3324, 0.4962, 0.0118], ["C", 0.5013, 0.8306, 0.0134], ["C", 0.498, 0.3294, 0.0132], ["C", 0.6647, 0.6617, 0.0136], ["C", 0.8329, 0.9984, 0.0136], ["C", 0.6662, 0.1634, 0.0134], ["C", 0.8318, 0.4948, 0.0124], ["C", 0.9973, 0.8282, 0.0135], ["C", 0.9996, 0.3319, 0.0129], ["Si", 0.1669, 0.6663, 0.0542], ["Si", 0.3331, 0.9994, 0.0542], ["Si", 0.1662, 0.166, 0.054], ["Si", 0.3332, 0.4992, 0.0533], ["Si", 0.5001, 0.8327, 0.0541], ["Si", 0.4997, 0.3328, 0.0538], ["Si", 0.6659, 0.6655, 0.054], ["Si", 0.8332, 0.9999, 0.0542], ["Si", 0.6668, 0.1664, 0.0541], ["Si", 0.8329, 0.4989, 0.0536], ["Si", 0.9993, 0.8322, 0.0541], ["Si", 0.9999, 0.3332, 0.0539], ["C", 0.1667, 0.5, 0.0676], ["C", 0.3333, 0.8333, 0.0676], ["C", 0.1667, 1.0, 0.0676], ["C", 0.3333, 0.3333, 0.0676], ["C", 0.5, 0.6667, 0.0676], ["C", 0.5, 0.1667, 0.0676], ["C", 0.6667, 0.5, 0.0676], ["C", 0.8333, 0.8333, 0.0676], ["C", 0.6667, 1.0, 0.0676], ["C", 0.8333, 0.3333, 0.0676], ["C", 0.0, 0.6667, 0.0676], ["C", 0.0, 0.1667, 0.0676], ["Si", 0.1667, 0.5, 0.1084], ["Si", 0.3333, 0.8333, 0.1084], ["Si", 0.1667, 1.0, 0.1084], ["Si", 0.3333, 0.3333, 0.1084], ["Si", 0.5, 0.6667, 0.1084], ["Si", 0.5, 0.1667, 0.1084], ["Si", 0.6667, 0.5, 0.1084], ["Si", 0.8333, 0.8333, 0.1084], ["Si", 0.6667, 1.0, 0.1084], ["Si", 0.8333, 0.3333, 0.1084], ["Si", 0.0, 0.6667, 0.1084], ["Si", 0.0, 0.1667, 0.1084], ["C", 0.1667, 0.6667, 0.1219], ["C", 0.3333, 0.0, 0.1219], ["C", 0.1667, 0.1667, 0.1219], ["C", 0.3333, 0.5, 0.1219], ["C", 0.5, 0.8333, 0.1219], ["C", 0.5, 0.3333, 0.1219], ["C", 0.6667, 0.6667, 0.1219], ["C", 0.8333, 0.0, 0.1219], ["C", 0.6667, 0.1667, 0.1219], ["C", 0.8333, 0.5, 0.1219], ["C", 0.0, 0.8333, 0.1219], ["C", 0.0, 0.3333, 0.1219], ["Si", 0.1667, 0.6667, 0.1626], ["Si", 0.3333, 0.0, 0.1626], ["Si", 0.1667, 0.1667, 0.1626], ["Si", 0.3333, 0.5, 0.1626], ["Si", 0.5, 0.8333, 0.1626], ["Si", 0.5, 0.3333, 0.1626], ["Si", 0.6667, 0.6667, 0.1626], ["Si", 0.8333, 0.0, 0.1626], ["Si", 0.6667, 0.1667, 0.1626], ["Si", 0.8333, 0.5, 0.1626], ["Si", 0.0, 0.8333, 0.1626], ["Si", 0.0, 0.3333, 0.1626], ["C", 1.0, 0.5, 0.176], ["C", 0.1667, 0.8333, 0.176], ["C", 0.0, 0.0, 0.176], ["C", 0.1667, 0.3333, 0.176], ["C", 0.3333, 0.6667, 0.176], ["C", 0.3333, 0.1667, 0.176], ["C", 0.5, 0.5, 0.176], ["C", 0.6667, 0.8333, 0.176], ["C", 0.5, 1.0, 0.176], ["C", 0.6667, 0.3333, 0.176], ["C", 0.8333, 0.6667, 0.176], ["C", 0.8333, 0.1667, 0.176], ["Si", 1.0, 0.5, 0.2167], ["Si", 0.1667, 0.8333, 0.2167], ["Si", 0.0, 0.0, 0.2167], ["Si", 0.1667, 0.3333, 0.2167], ["Si", 0.3333, 0.6667, 0.2167], ["Si", 0.3333, 0.1667, 0.2167], ["Si", 0.5, 0.5, 0.2167], ["Si", 0.6667, 0.8333, 0.2167], ["Si", 0.5, 1.0, 0.2167], ["Si", 0.6667, 0.3333, 0.2167], ["Si", 0.8333, 0.6667, 0.2167], ["Si", 0.8333, 0.1667, 0.2167], ["C", 0.1667, 0.6667, 0.2303], ["C", 0.3333, 0.0, 0.2303], ["C", 0.1667, 0.1667, 0.2303], ["C", 0.3333, 0.5, 0.2303], ["C", 0.5, 0.8333, 0.2303], ["C", 0.5, 0.3333, 0.2303], ["C", 0.6667, 0.6667, 0.2303], ["C", 0.8333, 0.0, 0.2303], ["C", 0.6667, 0.1667, 0.2303], ["C", 0.8333, 0.5, 0.2303], ["C", 0.0, 0.8333, 0.2303], ["C", 0.0, 0.3333, 0.2303], ["H", 0.1667, 0.6667, 0.2533], ["H", 0.3333, 0.0, 0.2533], ["H", 0.1667, 0.1667, 0.2533], ["H", 0.3333, 0.5, 0.2533], ["H", 0.5, 0.8333, 0.2533], ["H", 0.5, 0.3333, 0.2533], ["H", 0.6667, 0.6667, 0.2533], ["H", 0.8333, 0.0, 0.2533], ["H", 0.6667, 0.1667, 0.2533], ["H", 0.8333, 0.5, 0.2533], ["H", 0.0, 0.8333, 0.2533], ["H", 0.0, 0.3333, 0.2533], ["O", 0.0465, 0.2159, 0.9096], ["Sc", 0.3743, 0.2615, 0.8795], ["Zr", 0.7028, 0.2523, 0.8856], ["O", 0.5007, 0.9978, 0.6254], ["Sc", 0.144, 0.1361, 0.9401], ["O", 0.6475, 0.314, 0.9636], ["O", 0.3214, 0.1531, 0.9647], ["Sc", 0.1078, 0.3828, 0.8785], ["O", 0.6757, 0.8478, 0.6261], ["O", 0.9792, 0.169, 0.7534], ["O", 0.2936, 0.0596, 0.8553], ["O", 0.3041, 0.992, 0.6796], ["Sc", 0.8677, 0.6921, 0.7586], ["O", 0.0229, 0.5117, 0.9644], ["Sc", 0.1781, 0.9144, 0.891], ["O", 0.1723, 0.6168, 0.7894], ["O", 0.6821, 0.5134, 0.7426], ["Sc", 0.6842, 0.4654, 0.8176], ["O", 0.8664, 0.193, 0.8689], ["O", 0.0089, 0.5175, 0.6245], ["O", 0.5255, 0.4876, 0.7969], ["O", 0.6828, 0.8341, 0.9651], ["Sc", 0.3374, 0.3717, 0.8179], ["Sc", 0.6652, 0.9906, 0.9436], ["O", 0.5026, 0.9994, 0.9655], ["O", 0.022, 0.7048, 0.7343], ["Zr", 0.673, 0.0587, 0.6552], ["Sc", 0.0181, 0.4952, 0.7062], ["O", 0.6641, 0.3299, 0.6249], ["O", 0.8698, 0.4056, 0.9067], ["O", 0.0491, 0.4321, 0.8419], ["Sc", 0.0036, 0.3526, 0.9393], ["O", 0.3253, 0.8827, 0.7327], ["O", 0.617, 0.1468, 0.8448], ["O", 0.2697, 0.3546, 0.8609], ["O", 0.9806, 0.9412, 0.7841], ["Sc", 0.9732, 0.6512, 0.6532], ["O", 0.1976, 0.0716, 0.7329], ["O", 0.7621, 0.6317, 0.9084], ["O", 0.8288, 0.015, 0.672], ["O", 0.8327, 0.6823, 0.6265], ["Sc", 0.6557, 0.4758, 0.94], ["O", 0.6125, 0.2815, 0.7942], ["O", 0.7591, 0.7912, 0.7458], ["O", 0.5481, 0.2113, 0.7375], ["O", 0.1595, 0.5129, 0.9127], ["O", 0.8977, 0.9323, 0.8486], ["Sc", 0.5159, 0.0201, 0.7144], ["Sc", 0.0244, 0.5737, 0.8201], ["O", 0.8599, 0.5137, 0.6832], ["Sc", 0.5059, 0.3403, 0.6436], ["O", 0.8408, 0.1719, 0.6252], ["Sc", 0.17, 0.0124, 0.6507], ["Sc", 0.4994, 0.3418, 0.7638], ["O", 0.1566, 0.3402, 0.6246], ["O", 0.1451, 0.3075, 0.9636], ["O", 0.9897, 0.9824, 0.9648], ["Zr", 0.8994, 0.0282, 0.8854], ["Sc", 0.3379, 0.8431, 0.6543], ["O", 0.2803, 0.1227, 0.9107], ["Sc", 0.7269, 0.2306, 0.7638], ["Sc", 0.2899, 0.7041, 0.7534], ["O", 0.5108, 0.8969, 0.6786], ["Sc", 0.3214, 0.2343, 0.7054], ["O", 0.9938, 0.8394, 0.6736], ["Sc", 0.1568, 0.8839, 0.7134], ["Sc", 0.446, 0.1084, 0.9353], ["O", 0.0621, 0.7177, 0.9084], ["Sc", 0.1396, 0.1334, 0.7694], ["Zr", 0.2067, 0.7064, 0.9367], ["O", 0.8565, 0.365, 0.7336], ["O", 0.33, 0.9027, 0.9151], ["Zr", 0.8028, 0.9893, 0.7636], ["O", 0.169, 0.8402, 0.6259], ["O", 0.3299, 0.6804, 0.6255], ["O", 0.8671, 0.6469, 0.8022], ["O", 0.0467, 0.3659, 0.677], ["O", 0.0021, 0.0104, 0.6261], ["O", 0.163, 0.8213, 0.9655], ["Sc", 0.8972, 0.5921, 0.8857], ["O", 0.7999, 0.4416, 0.8499], ["O", 0.1799, 0.1785, 0.6736], ["Zr", 0.5707, 0.6218, 0.7265], ["O", 0.8971, 0.3824, 0.7933], ["O", 0.3361, 0.6783, 0.9645], ["O", 0.6202, 0.0998, 0.9139], ["O", 0.4984, 0.4991, 0.6249], ["O", 0.8183, 0.6521, 0.9645], ["O", 0.1658, 0.5167, 0.7349], ["Zr", 0.4468, 0.1385, 0.8251], ["Sc", 0.6938, 0.3676, 0.7066], ["O", 0.3943, 0.3967, 0.7344], ["O", 0.744, 0.914, 0.9119], ["O", 0.0456, 0.7442, 0.8495], ["O", 0.1797, 0.3244, 0.7911], ["O", 0.0094, 0.9464, 0.9081], ["O", 0.6712, 0.0385, 0.7418], ["O", 0.4954, 0.3279, 0.8421], ["O", 0.6592, 0.1824, 0.6847], ["O", 0.65, 0.6889, 0.6866], ["O", 0.8326, 0.1658, 0.9636], ["Sc", 0.0147, 0.1899, 0.6552], ["O", 0.7644, 0.0911, 0.796], ["Sc", 0.1663, 0.5099, 0.6472], ["Sc", 0.9741, 0.8472, 0.8236], ["Sc", 0.8384, 0.8108, 0.9365], ["O", 0.3341, 0.1654, 0.6242], ["O", 0.3266, 0.185, 0.7942], ["O", 0.5133, 0.3475, 0.6858], ["Zr", 0.7928, 0.8173, 0.6583], ["Sc", 0.0665, 0.3976, 0.7694], ["O", 0.557, 0.3114, 0.904], ["Sc", 0.8341, 0.2437, 0.828], ["O", 0.512, 0.4916, 0.9632], ["O", 0.473, 0.7096, 0.7454], ["O", 0.1595, 0.6661, 0.6739]]}, "definitions": "The barrier for holes is the channel's valence edge less the insulator's, and that for electrons is the insulator's conduction edge less the channel's. By our own rule, the glass's valence edge passes over one filled level for every 20 anions, which in oxides usually puts it 0.2 to 0.7 eV under the highest, and with nitrogen can put it further. Its conduction edge passes over up to as many empty levels that are spread over fewer than ten atoms.", "run_times": ["r²SCAN and HSE06 on the channel's crystal (8 atoms): 8 s on 16 vCPUs (Intel Xeon).", "melt, quench and vibrations of the glass with PET-MAD, 6 runs (104 atoms): 4,457 to 4,699 s each on 4 vCPUs (AMD EPYC).", "r²SCAN relaxation of the glass in the DFT code, 6 runs (104 atoms): 127 to 470 s each on 16 vCPUs (AMD EPYC, Intel Xeon).", "levels of the glass in the DFT code, once with HSE06 and twice with dielectric-dependent PBE0, 6 runs (104 atoms): 220 to 714 s each on 16 vCPUs (AMD EPYC, Intel Xeon).", "melt and quench of the insulator on the channel with PET-MAD, 10 runs (284 atoms): 745 to 1,424 s each on 16 vCPUs (AMD EPYC, Intel Xeon).", "r²SCAN relaxation of the stack in the DFT code, 10 runs (380 atoms): 248 to 356 s each on 16 vCPUs (AMD EPYC, Intel Xeon)."]}